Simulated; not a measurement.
{"formula": "NaLi2TaO4", "space_group": "I-42m", "property": "refractive index and optical absorption", "method": {"name": "r²SCAN by independent particles, moved to HSE06's gap, without excitons, local fields, phonons or spin–orbit coupling", "program": "dft", "known_error": "In our tests on 54 crystals with direct gaps over 1.2 eV, it missed the refractive index measured below the gap by 3% on average, while Abbe numbers were about a quarter too high, and absorption near the edge was often only half the measured."}, "notes": ["The onsets share the error of HSE06's gap. In our tests on 35 oxides of early transition metals to which it gave over 4 eV, HSE06's gap was always wider than the measured one, mostly an edge of absorption, by 1.0 eV on average.", "Coordinates of k are in the reciprocal axes of the conventional cell.", "The remaining notes are on the crystal's structure and ground state.", "In a wide-gap oxide of Ti, V, Nb, Ta, Mo or W, the gap in r²SCAN is typically 0 to 15% below the measured edge of absorption, by our tests."], "values": {"refractive_index_at_long_wavelengths": 1.76, "electronic_permittivity": 3.09, "refractive_index_at_589_nm": 1.78, "birefringence_at_long_wavelengths": 0.0, "birefringence_at_589_nm": 0.001, "abbe_number": 47, "onset_of_direct_absorption_at_1_per_μm_eV": 7.33, "onset_above_band_gap_eV": 0.81, "onset_of_direct_absorption_at_10_per_μm_eV": 7.48, "direct_absorption_at_589_nm_per_μm": 0, "efficiency_of_an_ideal_solar_cell_0.5_μm_thick_by_direct_absorption_percent": 0.0}, "structure": {"cell": {"a": 5.167, "c": 7.121}, "sites": [["Na", "2a", 0, 0, 0], ["Li", "4d", 0, 0.5, 0.25], ["Ta", "2b", 0, 0, 0.5], ["O", "8i", 0.2114, 0.2114, 0.3552]], "relaxed_in": "r²SCAN", "starting_structure": "a calculated one from the Alexandria database"}, "ground_state": {"method": "r²SCAN", "program": "dft", "energy_above_hull_meV_per_atom": 69, "magnetic_order": "none"}, "notes_on_the_results": {"notes": ["Every transition is moved up by 1.06 eV, which makes the least direct gap 7.26 eV, as in HSE06. The band gap in HSE06 is 6.52 eV, and without phonons nothing is absorbed between the two.", "The transition across r²SCAN's least direct gap, at a point near k = (0, 0, 0.5), is weak: its Kane energy 2|p|²/m is 0.02 eV, as a mean over polarisations (0.00 across c and 0.05 along c). The first transition at that point whose mean Kane energy is 1 eV or more lies 0.30 eV higher.", "Some polarisation reaches 1 per μm at 7.29 eV, and at 7.39 eV all of them do, a spread of 0.09 eV. By axis, it is first reached at 7.39 eV across c and 7.29 eV along c.", "Up to 14 eV, the mean ε₂, smoothed by 0.1 eV, has peaks of 6.4 at 8.0 eV, 5.2 at 8.5 eV and 7.6 at 10.1 eV."]}, "run_times": {"this_property": ["HSE06 single point with band energies (8 atoms, 75 k-points, bands at 6 k-points): 12 s on 16 vCPUs (Intel Xeon).", "r²SCAN single point with independent-particle optics (8 atoms, 192 k-points, 55 bands, k·p interpolation between the k-points): 25 s on 4 vCPUs (Intel Xeon).", "r²SCAN single point with independent-particle optics (8 atoms, 192 k-points, 1 k-point for the optics, 21 empty bands): 10 s on 4 vCPUs (Intel Xeon).", "Together these used 5.5 vCPU-minutes."]}}